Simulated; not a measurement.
{"formula": "Li2PaBr6", "space_group": "P-31c", "property": "effective masses", "method": {"name": "r²SCAN+rVV10 without spin–orbit coupling or phonons, as the bare bands' conductivity masses, averaged over each edge's carriers at 300 K", "program": "The DFT code and BoltzTraP2 26.3.1"}, "notes": ["A carrier's mass is the harmonic mean over directions.", "The distance to the next band is the least at one k-point, among the states within 0.1 eV of the edge.", "A density-of-states mass is that of one band with both spins which would hold as many carriers.", "The moments are held in their order, which a real crystal may have lost at 300 K. Another order, even of nearly the same energy, can halve or double a heavy mass.", "Values are capped at 50 mₑ. A heavier mass is only rough, and the interpolation's noise can make it far too light.", "In reality an actinide's 5f bands are much changed by spin–orbit coupling and by correlation, which are left out, so the figures for any edge that is made of them are only a rough guide.", "The remaining notes are on the crystal's structure and ground state.", "Few compounds of Pa have been made, so a missing competing phase is likelier than usual.", "A partly filled 5f shell has several states in r²SCAN, and a calculation can end in one that is up to 0.1 eV per atom above the lowest, with another gap and another ranking of the magnetic orders.", "r²SCAN puts the filled 5f levels of protactinium too high and the empty ones too low, so the real gap may be much wider than r²SCAN's, as it was by 1.5 to 2 eV in our tests of three dioxides.", "With spin–orbit coupling a gap in r²SCAN+rVV10 is usually too narrow, so it needn't be nearer the real one than the gap without.", "r²SCAN+rVV10 can choose the wrong magnetic order, or give one to a crystal that really has none."], "caution": "Some of these results are doubtful; see the notes after them.", "values": {"electron_mass_mₑ": 21, "electron_masses_by_direction_mₑ": {"in the ab plane": 15, "along c": "over 50"}, "electron_density_of_states_mass_mₑ": 12, "effective_density_of_conduction_states_at_300_K_per_cm3": 1e+21, "conduction_bottom_at": "M", "distance_to_the_next_conduction_band_of_its_spin_eV": 0.0, "distance_to_the_conduction_bottom_of_the_other_spin_eV": 0.41, "hole_mass_mₑ": "over 50", "hole_masses_by_direction_mₑ": {"in the ab plane": "over 50", "along c": "over 50"}, "hole_density_of_states_mass_mₑ": 28, "effective_density_of_valence_states_at_300_K_per_cm3": 3.7e+21, "valence_top_at": "M", "distance_to_the_next_valence_band_of_its_spin_eV": 0.0, "distance_to_the_valence_top_of_the_other_spin_eV": 2.38}, "structure": {"cell": {"a": 6.871, "c": 12.63}, "sites": [["Li", "2a", 0, 0, 0.25], ["Li", "2c", "1/3", "2/3", 0.25], ["Pa", "2d", "2/3", "1/3", 0.25], ["Br", "12i", 0.0063, 0.3333, 0.1268]], "relaxed_in": "r²SCAN+rVV10", "starting_structure": "a guess, made by putting other elements into another crystal's structure, and relaxing or resizing it with learned potentials"}, "ground_state": {"method": "r²SCAN+rVV10", "program": "dft", "energy_above_hull_meV_per_atom": 0, "magnetic_order": "ferromagnetic", "kind_of_order_is_decided_in_this_method": false}, "notes_on_the_results": {"notes": ["Electrons, whose edge lies at M: 15.4 mₑ in the ab plane and 61 along c, with a harmonic mean of 20.5. Their density-of-states mass, that of one band with both spins which would hold as many carriers as all their valleys do, is 11.7 mₑ. At the edge's own wavevector, the next band of its spin lies 0.03 eV higher. Among the states within 0.1 eV of the edge, that vertical distance falls to zero. The other spin's edge lies about 0.41 eV higher.", "Holes, whose edge lies at M: 17000 mₑ in the ab plane and 49000 along c, with a harmonic mean of 21000. Their density-of-states mass, that of one band with both spins which would hold as many carriers as all their valleys do, is 27.8 mₑ. Two bands of one spin meet at the edge, to within 5 meV. The other spin's edge lies about 2.38 eV lower.", "The gap of these bands, 1.25 eV, is well under HSE06's, 3.32, so their edges may be other states than the real ones, or have other shapes.", "A check of the slopes at some points suggests that the interpolation makes the electrons about 9% too heavy.", "A check of the slopes at some points suggests that the interpolation makes the holes about 8% too heavy.", "The remaining notes are on the crystal's structure and ground state.", "The ground state's moments on protactinium are the spins alone, without the orbital moments that spin–orbit coupling brings. The real moments on protactinium, and their order, may be quite different, or they may vanish.", "The magnetic order is undecided, since the lowest states are too close to rank with confidence."], "on_the_method": {"known_error": "We have no test on magnets or on bands as narrow as its electrons' and holes', whose masses depend strongly on the functional, and whose real carriers often hop as small polarons."}}, "run_times": {"this_property": ["r²SCAN+rVV10 single point with band energies, 5 runs (18 atoms, 75 k-points, spin-polarised): from 11 s (bands at 1 k-point) to 2.4 min (bands at 320 k-points) on 16 vCPUs (Intel Xeon), summing to 5.2 min.", "BoltzTraP2, band interpolation and Boltzmann transport (18 atoms, 20 bands, 27 irreducible k-points): 6 s on 4 vCPUs (AMD EPYC).", "Together these used 84 vCPU-minutes."]}}